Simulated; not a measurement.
{"formula": "CoRuIr2O8", "space_group": "Cmmm", "property": "Mössbauer parameters", "of": {"nucleus": "99Ru"}, "method": {"name": "r²SCAN", "program": "dft", "known_error": "In our tests its isomer shifts missed 11 measured ones by 0.06 mm/s on average, of a range of 1.9."}, "notes": ["The parameters are for atoms at rest. Velocities are for the γ ray of 89.4 keV. They are calculated without the U, on the structure and in the magnetic order that r²SCAN+U gave. The coupling is eQVzz, for the excited level's tabulated quadrupole moment Q of +231 mb (Stone, IAEA, INDC(NDS)-0833, 2021).", "The hyperfine field rests on the calculated magnetic order, leaves out its orbital and dipolar parts, which can be as large, and isn't given as a value. In our tests on two oxides, with parallel spins, it was 0.9 and 2.9 times the measured one.", "The isomer shift is against Ru metal, from the density at the nucleus by a straight line that is fitted to the measured shifts of 11 sites. Four of those are complex ions, which we calculated in salts of our own choice. We haven't compared this nucleus's calculated couplings with measured ones.", "Spin–orbit coupling is left out, which can move the gradients at and beside Ir. In our tests it moved some heavy elements' by next to nothing, and Bi's in Bi₂Se₃ by over half.", "The gradients are those of the magnetic state, whose order, uneven filling of the orbitals or slight distortion can give a site a gradient or an asymmetry that the structure's symmetry forbids.", "The gradient at Ru depends on how its open d shell is filled, which spin–orbit coupling, left out here, can change. In our tests on four salts of Fe with nearly degenerate d orbitals, the splittings were mostly 1.6 to 3 times too large.", "The remaining notes are on the crystal's structure and ground state.", "The magnetic orders were compared without spin–orbit coupling, which is strong on Ru and Ir, and can change which is lowest.", "r²SCAN+U can choose the wrong magnetic order, or give one to a crystal that really has none."], "caution": "The crystal's structure or ground state is in some doubt; see the notes after the results.", "structure": {"cell": {"a": 6.325, "b": 6.389, "c": 6.233}, "sites": [["Co", "2a", 0, 0, 0], ["Ru", "2d", 0, 0, 0.5], ["Ir", "4l", 0, 0.5, 0.2485], ["O", "4i", 0, 0.3088, 0], ["O", "4j", 0, 0.3076, 0.5], ["O", "8o", 0.1984, 0, 0.2603]], "relaxed_in": "r²SCAN+U (U = 2.3 eV on Co)", "starting_structure": "a calculated one from the Alexandria database"}, "values": {"sites": {"Ru": {"isomer_shift_mm_per_s": -0.17, "quadrupole_coupling_mm_per_s": 0.89, "Vzz_1e21_V_per_m2": 11.5, "asymmetry": 0.44, "Vzz_axis": "along b (towards a neighbouring O)", "contact_hyperfine_field_T": null}}}, "ground_state": {"method": "r²SCAN+U", "program": "dft", "energy_above_hull_meV_per_atom": 0, "magnetic_order": "antiferromagnetic"}, "notes_on_the_results": {"notes": ["At Ru the calculation gives a contact hyperfine field of size 23.2 T.", "By Löwdin's projections, Ru's d orbitals hold 6.19 electrons, and dxy + dx²−y² − (dxz + dyz)/2 − dz² is +0.27, with z along the axis of Vzz. These counts move charge from anions to cations, so they compare only between sites with like neighbours, and to about 0.03 electron. A positive imbalance makes Vzz more positive, but uneven p orbitals, which aren't counted, often outweigh it.", "The remaining notes are on the crystal's structure and ground state.", "The electrons with a U may settle in several states, and this is the lowest that a search found in this cell.", "The crystal comes out as a metal with its U, which suits insulators: a U favours moments, and an order of charges or orbitals that would open a gap can be missed.", "Spin–orbit coupling takes the ground state's density of states at the Fermi level from 0.14 to 0.32 per eV per atom."]}, "run_times": {"this_property": ["r²SCAN single point (24 atoms, 36 k-points, spin-polarised): 1.9 min on 4 vCPUs (AMD EPYC).", "r²SCAN single point, 2 runs (24 atoms, 384 k-points, spin-polarised): 2.5 to 2.6 min each on 16 vCPUs (AMD EPYC).", "r²SCAN single point with electric field gradients, 2 runs (24 atoms, spin-polarised): 2.4 min (384 k-points) and 4.6 min (768 k-points) on 16 vCPUs (AMD EPYC).", "Together these used 3.4 vCPU-hours."]}}